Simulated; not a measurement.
{"formula": "Sr2Si3", "space_group": "Cmcm", "property": "relaxed structure and formation energy", "method": {"name": "r²SCAN", "program": "dft", "known_error": "On alloys and other crystals with few anions or none in our tests, it missed measured formation enthalpies by 0.05 eV per atom and volumes by 1.5% on average. Its competing phases and elements may have used any of our builds. Put on one zero, their energies agreed within 0.13 meV per atom in nine of ten, but about one magnetic run in fifty ended in another state."}, "notes": ["A learned potential took the relaxation's first steps, and DFT finished it. No distortion of lower symmetry was looked for, except any that an order of spins or orbitals brings, so the crystal may be unstable against one.", "The hull is built from a list of measured and predicted phases of these elements, in the same method. Most of those were relaxed by a learned potential and then loosely by DFT, which in a few left the potential's cell as it was.", "The states at the Fermi level are averaged over about 0.1 eV.", "A label such as Sr1 counts that element's sites, in the structure's order.", "The formation energy is relative to fcc Sr (ferromagnetic in r²SCAN, unlike the real metal; the moments lower that metal by about 8 meV per Sr atom) and diamond Si."], "values": {"formation_energy_eV_per_atom": -0.451, "energy_above_hull_meV_per_atom": 22, "cohesive_energy_eV_per_atom": 3.97, "band_gap_eV": 0.0, "states_at_fermi_level_per_eV_per_atom": 0.42, "unenhanced_sommerfeld_coefficient_mJ_per_K2_per_mol_of_atoms": 1.0, "density_g_per_cm3": 3.5, "volume_Å3_per_atom": 24.6, "magnetic_order": "none", "dimensions_of_bonding": 3, "is_polar": false, "nearest_neighbours_Å": {"Si–Si": 2.34, "Sr–Si": 3.23}, "neighbours": {"Sr1": "12 Si at 3.34 to 3.47 Å and 6 Sr (2 at 3.91, 2 at 4.02 and 2 at 4.14 Å)", "Sr2": "7 Si (6 at 3.23 and 1 at 3.31 Å) and 8 Sr (2 at 3.91, 4 at 3.98 and 2 at 4.02 Å)", "Si1": "3 Si (1 at 2.39 and 2 at 2.42 Å) and 6 Sr (2 at 3.23 and 4 at 3.34 Å)", "Si2": "3 Si (2 at 2.34 and 1 at 2.39 Å) and 6 Sr (4 at 3.35 and 2 at 3.40 Å)", "Si3": "2 Si at 2.42 Å (113° apart) and 7 Sr (4 at 3.23, 1 at 3.31 and 2 at 3.47 Å)"}, "lowest_mixture_of_other_formulas": [{"formula": "SrSi2", "space_group": "P4_132", "share_of_atoms": 0.6, "formation_energy_eV_per_atom": -0.424, "structure_is_from": "the Materials Project"}, {"formula": "SrSi", "space_group": "Cmcm", "share_of_atoms": 0.4, "formation_energy_eV_per_atom": -0.547, "structure_is_from": "the Materials Project"}], "energy_above_that_mixture_meV_per_atom": 22}, "measured": ["Measured on Sr2Si3 (phase not stated): density 3.197 g/cm³ (X-ray)."], "structure": {"cell": {"a": 4.777, "b": 25.608, "c": 4.022}, "sites": [["Sr", "4c", 0, 0.0707, 0.25], ["Sr", "4c", 0, 0.7983, 0.25], ["Si", "4c", 0, 0.3831, 0.25], ["Si", "4c", 0, 0.4765, 0.25], ["Si", "4c", 0, 0.6692, 0.25]], "relaxed_in": "r²SCAN", "before_relaxation": {"source": "a calculated one from the Alexandria database", "space_group": "Cmcm", "cell": {"a": 4.762, "b": 25.692, "c": 4.049}, "sites": [["Sr", "4c", 0, 0.0703, 0.25], ["Sr", "4c", 0, 0.7984, 0.25], ["Si", "4c", 0, 0.3832, 0.25], ["Si", "4c", 0, 0.4766, 0.25], ["Si", "4c", 0, 0.6691, 0.25]]}}, "notes_on_the_results": {"notes": ["Learned potentials relaxed some other structures of this formula and put them higher, and DFT didn't calculate them. The nearest are in space groups Imm2 and P4/mbm, and are estimated to lie about 65 and 190 meV per atom higher.", "The relaxed crystal is itself among the listed phases, one from Alexandria.", "No lower state came from starting with parallel or opposed spins."]}, "run_times": {"relaxation_and_ground_state": ["The learned potential PET-MAD, first guess at the structure, which DFT may not use (10 atoms): 16 s on 4 vCPUs (AMD EPYC).", "r²SCAN single point, 10 runs (10 atoms): from 7 s (140 k-points, light settings) to 26 s (140 k-points, spin-polarised, light settings) on 4 vCPUs (AMD EPYC), summing to 2.4 min.", "r²SCAN single point, 2 runs (20 atoms, spin-polarised, light settings): 11 s (90 k-points) and 13 s (98 k-points) on 16 vCPUs (AMD EPYC).", "r²SCAN relaxation, 2 runs (10 atoms): 12 s (336 k-points, 4 steps) and 14 s (168 k-points, 6 steps) on 16 vCPUs (AMD EPYC).", "r²SCAN single point with band energies (10 atoms, 168 k-points, bands at 177 k-points): 10 s on 16 vCPUs (AMD EPYC).", "Together these used 26 vCPU-minutes."]}}